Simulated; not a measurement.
{"formula": "BaMg2N2", "space_group": "I4/mmm", "property": "effective masses", "method": {"name": "r²SCAN without spin–orbit coupling or phonons, as the bare bands' conductivity masses, averaged over each edge's carriers at 300 K", "program": "The DFT code and BoltzTraP2 26.3.1", "known_error": "In our tests against HSE06 with spin–orbit coupling, r²SCAN's mean masses were 8% off for the electrons of 12 semiconductors and 13% off for the holes of nine, which were mostly too light."}, "notes": ["A carrier's mass is the harmonic mean over directions.", "The distance to the next band is the least at one k-point, among the states within 0.1 eV of the edge.", "Coordinates of k are in the reciprocal axes of the conventional cell.", "The remaining notes are on the crystal's structure and ground state.", "The gap in r²SCAN is typically 20 to 30% too narrow, by our tests."], "caution": "The crystal's structure or ground state is in some doubt; see the notes after the results.", "values": {"electron_mass_mₑ": 0.68, "electron_masses_by_direction_mₑ": {"in the ab plane": 0.47, "along c": 7.7}, "electron_density_of_states_mass_mₑ": 1.1, "effective_density_of_conduction_states_at_300_K_per_cm3": 2.9e+19, "conduction_bottom_at": "zone-boundary point k = (0, 0, 1)", "distance_to_the_next_conduction_band_eV": 0.15, "hole_mass_mₑ": 1.0, "hole_masses_by_direction_mₑ": {"in the ab plane": 1.1, "along c": 0.91}, "hole_density_of_states_mass_mₑ": 2.5, "effective_density_of_valence_states_at_300_K_per_cm3": 1e+20, "valence_top_at": "near k = (0.27, 0.26, 0)", "distance_to_the_next_valence_band_eV": 0.54}, "structure": {"cell": {"a": 3.701, "c": 11.538}, "sites": [["Ba", "2a", 0, 0, 0], ["Mg", "4d", 0, 0.5, 0.25], ["N", "4e", 0, 0, 0.3385]], "relaxed_in": "r²SCAN", "starting_structure": "a calculated one from the Alexandria database"}, "ground_state": {"method": "r²SCAN", "program": "dft", "energy_above_hull_meV_per_atom": 59, "magnetic_order": "none"}, "notes_on_the_results": {"notes": ["The remaining notes are on the crystal's structure and ground state.", "The crystal's relaxation moved far from the starting structure.", "The crystal's relaxation began in space group C2/m with 5 atoms in the primitive cell, and ended within 0.03 Å of the higher symmetry of space group I4/mmm."]}, "run_times": {"this_property": ["r²SCAN single point with band energies, 6 runs (5 atoms, 120 k-points): from 5 s (bands at 1 k-point) to 16 s (bands at 320 k-points) on 4 vCPUs (AMD EPYC), summing to 64 s.", "BoltzTraP2, band interpolation and Boltzmann transport (5 atoms, 5 bands, 683 irreducible k-points): 16 s on 4 vCPUs (AMD EPYC).", "Together these used 5.3 vCPU-minutes."]}}